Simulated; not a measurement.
{"material": "A free film of monoclinic (P2₁/c) HfO2 with (-101) faces, 8 layers of cations thick, at its crystal's own lattice, with 1 × (O replaced by NH) on each face of the cell", "series": ["A free film of monoclinic (P2₁/c) HfO2 with (-101) faces, 8 layers of cations thick, at its crystal's own lattice, with both faces ended alike. What changes is the ending.", "A free film of HfO2 with faces that come from the fluorite cube's {110}, 8 layers of cations thick, at its crystal's own lattice, with 1 × (O replaced by NH) on each face of the cell. What changes is the phase and its face.", "A free film of a compound in the phase monoclinic (P2₁/c) with (-101) faces, 8 layers of cations thick, at its crystal's own lattice, with 1 × (O replaced by NH) on each face of the cell. What changes is the compound.", "A free film of monoclinic (P2₁/c) HfO2 with (-101) faces, 8 layers of cations thick, at its crystal's own lattice, with n × (O replaced by NH) on each face of the cell. What changes is the number n."], "method": "Plane-wave PAW DFT in VASP 6.6.1, with static nuclei and a 600 eV cutoff, on a neutral periodic film of Hf16O30N2H2 with 14 Å of vacuum and a dipole correction. It was cut from the crystal's r²SCAN+rVV10 structure (indexed on a cell of 5.087, 5.183 and 5.249 Å at 90.0°, 99.3° and 90.0°), with a face of 5.183 × 6.693 Å at 90.0°. Energies are on a 2×1 k-mesh that is shifted off Γ. Levels are on a 2×2 one with Γ, which can miss a band's edge, and so are HSE06's energies, as differences from r²SCAN+rVV10's. One-shot HSE06 is HSE06's energy and levels on r²SCAN+rVV10's orbitals, without self-consistency. There is no vibrational energy, substrate or electrode. The learned potential PET-MAD, with an electrostatic term of ours, relaxed 572 arrangements of a face on 2 cuts of the crystal, with the inside held, and then 46 whole films. With its steps, r²SCAN+rVV10 relaxed 1 structure. No larger cell was searched, and no other phase unless the film fell into it. Every atom was free, with no symmetry. The other functionals' values are single points on that structure and on its crystal's. By our own marks, a film keeps its phase if at most a twentieth of its middle layers' bonds break, as few are new, and as vectors they lie within 0.42 Å of the crystal's on average. A bond that moves by over 1.2 Å counts as broken.", "known_errors": ["We have no measured energy for this sort of ending.", "The crystals' ionisation energies in HSE06, one-shot or self-consistent, against 9 from photoemission on oxides and GaN: 7% off on average (our mark is 10%), and 3 are too large in size; the changes between them are 71% off (mark 50%), and 24 of 27 go the right way. This missed our marks.", "A search with twice the effort, from another seed, found a lower form, by over 0.02 J/m², in 3 of 34 films with an ending or moved ions that keep their phase. The largest gain was 0.09 J/m², or 8% of their mean surface energy.", "The records give the forms so found, but a film with no such start may have missed as much.", "With hydrogen on the faces, the levels depend on which of several nearly tied arrangements is lowest. In 33 of our first 94 watered films with several forms, those within 0.1 eV of each other differed by over 0.5 eV in the vacuum's step, and by up to 1.9 eV, or 30% of an ionisation energy.", "In PBEsol, Quantum ESPRESSO's energies for each area differ from VASP's by 1.1% on average, in 82 of our bare films.", "On average over the 348 of our bare HfO2 films that had both, one-shot HSE06 differs from self-consistent HSE06 by 0.3% in the energy for each area, +0.05 eV (+0.6%) in the ionisation energy and +0.13 eV (+2.5%) in the gap.", "Another code, our DFT code, with its own PAW files, puts the polar, antipolar and tetragonal crystals' r²SCAN+rVV10 energies over the monoclinic's within 2.1 meV per cation of VASP's, and within 3.5%."], "thickness_at_the_crystal's_density_nm": 1.57, "r²SCAN+rVV10_phase": "Of the 78 bonds that its middle has as cut, it has broken 0, and it has made 0 new. As vectors they lie 0.06 Å from the crystal's. The coordination there is 6.7. So it keeps its phase.", "energies": {"about": "The film's energy over that of its crystal and the gases, for the area of its two faces, so it's their mean. The cell takes up 2 NH3 and gives off 2 H2O, as free molecules at 0 K.", "surface_energy_J_per_m2": {"r²SCAN+rVV10": 2.288, "r²SCAN": 2.062, "PBEsol": 1.911, "LDA": 2.124, "one-shot HSE06": 1.882, "HSE06": 1.875, "spread_as_percent_of_the_main_value": 18}, "the_compound's_usual_phase": "monoclinic (P2₁/c)", "the_film's_energy_over_that_phase's_crystal_and_the_gases_meV_per_cation": {"r²SCAN+rVV10": 619.3, "r²SCAN": 558.0, "PBEsol": 517.2, "LDA": 574.8, "one-shot HSE06": 509.2, "HSE06": 507.5}, "coverage": "2.88 × (O replaced by NH) per nm²", "energy_of_the_change_from_the_bare_film_eV": {"for": "each (O replaced by NH)", "r²SCAN+rVV10": 0.948, "r²SCAN": 0.966, "PBEsol": 0.9, "LDA": 0.889, "one-shot HSE06": 0.886, "HSE06": 0.883, "methods_agree_on_the_sign": "yes"}}, "r²SCAN+rVV10_stress": {"about": "The film's stress beyond its crystal's, as the mean of its two faces. It's positive where a face would shrink, and x is along the cell's first axis.", "surface_stress_N_per_m": {"xx": -1.86, "yy": 4.81, "xy": -0.01}}, "levels_eV": {"the_top's_vacuum_over_the_bottom's": {"r²SCAN+rVV10": 0.0, "r²SCAN": 0.0, "PBEsol": 0.0, "LDA": 0.0, "HSE06": 0.01}, "about_the_edges": "Against the vacuum beside each face. The film's own edges are its last filled and first empty levels, wherever in the film they lie. The crystal's edges are those of the bulk, placed by the mean potential at the middle layers' cations, so they leave out surface states and confinement.", "the_film's_own_edges": {"r²SCAN+rVV10": {"top": {"ionisation_energy": 5.64, "electron_affinity": 1.75}, "bottom": {"ionisation_energy": 5.64, "electron_affinity": 1.75}, "gap": 3.89}, "one-shot HSE06": {"top": {"ionisation_energy": 6.24, "electron_affinity": 1.41}, "bottom": {"ionisation_energy": 6.24, "electron_affinity": 1.41}, "gap": 4.83}, "HSE06": {"top": {"ionisation_energy": 6.2, "electron_affinity": 1.47}, "bottom": {"ionisation_energy": 6.19, "electron_affinity": 1.47}, "gap": 4.72}}, "the_crystal's_edges": {"r²SCAN+rVV10": {"top": {"ionisation_energy": 6.41, "electron_affinity": 1.85}, "bottom": {"ionisation_energy": 6.4, "electron_affinity": 1.85}, "gap": 4.55}, "one-shot HSE06": {"top": {"ionisation_energy": 7.14, "electron_affinity": 1.39}, "bottom": {"ionisation_energy": 7.14, "electron_affinity": 1.38}, "gap": 5.76}, "HSE06": {"top": {"ionisation_energy": 7.09, "electron_affinity": 1.44}, "bottom": {"ionisation_energy": 7.09, "electron_affinity": 1.43}, "gap": 5.66}}, "change_in_the_crystal's_ionisation_energy_from_the_bare_film_as_the_faces'_mean": {"r²SCAN+rVV10": -0.64, "one-shot HSE06": -0.64, "HSE06": -0.65, "methods_agree_on_the_sign": "yes"}}, "r²SCAN+rVV10_structure": {"about": "Coordinations are Hoppe's effective ones, with their weighted bond lengths. An anion's charge is Bader's, with its hydrogens'. A face's anions are those down to 1.2 Å under its outer layer of cations.", "space_group_within_0.05_A": "P2_1", "its_cut_leaves_two_like_faces": true, "the_crystal": {"coordination": 6.8, "bond_A": 2.125, "bader_charge_e": 2.65, "anions": ["4 O on 3 cations at 2.08 Å, -1.30 e", "4 O on 4 cations at 2.19 Å, -1.35 e"]}, "layers_of_cations_from_the_top": {"coordination": [5.2, 6.8, 6.7, 6.8, 6.8, 6.7, 6.8, 5.2], "bond_A": [2.089, 2.123, 2.129, 2.126, 2.126, 2.129, 2.123, 2.089], "bader_charge_e": [2.55, 2.65, 2.65, 2.65, 2.65, 2.65, 2.65, 2.55]}, "spacings_between_them_A": [1.802, 1.969, 1.982, 1.95, 1.982, 1.969, 1.801], "their_changes_from_the_crystal's_percent": [-8.5, 0.0, 0.7, -0.9, 0.7, 0.0, -8.5], "each_face's_anions_and_any_foreign_ones_inside": {"top": ["1 NH on 2 cations at 2.10 Å, -1.18 e", "4 O on 3 cations at 2.10 Å, -1.30 e"], "bottom": ["1 NH on 2 cations at 2.10 Å, -1.18 e", "4 O on 3 cations at 2.10 Å, -1.30 e"]}, "cell_A": [[5.183, 0.0, 0.0], [0.0, 6.693, 0.0], [0.0, 0.0, 31.8]], "fractional_positions": {"H": "0.8956 0.7972 0.7804; 0.3951 0.7169 0.2196", "N": "0.9706 0.8292 0.7516; 0.4702 0.6848 0.2484", "O": "0.7647 0.3834 0.7198; 0.2364 0.3321 0.7125; 0.6363 0.0550 0.6854; 0.1292 0.9096 0.6779; 0.7338 0.6453 0.6600; 0.2577 0.5800 0.6502; 0.8490 0.3193 0.6246; 0.3528 0.1637 0.6230; 0.7568 0.9024 0.5969; 0.2364 0.8335 0.5870; 0.1474 0.4193 0.5622; 0.6491 0.5777 0.5613; 0.7388 0.1627 0.5355; 0.2569 0.0942 0.5263; 0.3454 0.6769 0.5007; 0.8455 0.8371 0.4994; 0.7567 0.4197 0.4737; 0.2387 0.3512 0.4645; 0.1488 0.9362 0.4387; 0.6473 0.0946 0.4377; 0.7361 0.6805 0.4130; 0.2565 0.6115 0.4031; 0.8527 0.3502 0.3770; 0.3485 0.1946 0.3754; 0.7572 0.9339 0.3497; 0.2334 0.8686 0.3400; 0.6287 0.6041 0.3221; 0.1355 0.4589 0.3145; 0.7357 0.1820 0.2875; 0.2641 0.1306 0.2801", "Hf": "0.9655 0.0961 0.7172; 0.0179 0.6032 0.7058; 0.5284 0.3516 0.6663; 0.4569 0.8703 0.6435; 0.9560 0.6074 0.6011; 0.0385 0.1301 0.5848; 0.5381 0.8696 0.5390; 0.4571 0.3858 0.5223; 0.9569 0.1281 0.4777; 0.0380 0.6444 0.4610; 0.5381 0.3838 0.4152; 0.4557 0.9065 0.3988; 0.9564 0.6436 0.3565; 0.0279 0.1624 0.3337; 0.5173 0.9108 0.2941; 0.4649 0.4178 0.2827"}}, "run_times": ["a crystal's r²SCAN+rVV10 relaxation in VASP, with steps from PET-MAD (12 atoms): 473 s on 16 vCPUs (AMD EPYC).", "a search of the faces with the learned potential PET-MAD, 7 runs (48 to 50 atoms): 101 to 237 s each on 16 vCPUs (AMD EPYC, Intel Xeon).", "a film's r²SCAN+rVV10 relaxation in VASP, with steps from PET-MAD, 2 runs (48 to 50 atoms): 478 to 557 s each on 16 vCPUs (AMD EPYC).", "relaxations with the learned potential PET-MAD, 4 runs (48 to 50 atoms): 35 to 51 s each on 8 vCPUs (AMD EPYC).", "a film's single points in VASP, in r²SCAN+rVV10, r²SCAN, PBEsol and the LDA, with Bader's charges by critic2, 2 runs (48 to 50 atoms): 652 to 663 s each on 16 vCPUs (AMD EPYC).", "a film's one-shot HSE06 single point in VASP, after one in r²SCAN+rVV10, 2 runs (48 to 50 atoms): 652 to 710 s each on 16 vCPUs (AMD EPYC, Intel Xeon).", "a film's HSE06 single point in VASP, after one in r²SCAN+rVV10, 2 runs (48 to 50 atoms): 3,511 to 3,932 s each on 32 vCPUs (AMD EPYC, Intel Xeon).", "a crystal's single points in VASP, in r²SCAN+rVV10, r²SCAN, PBEsol and the LDA, with Bader's charges by critic2 (12 atoms): 165 s on 8 vCPUs (Intel Xeon).", "a crystal's one-shot HSE06 single point in VASP, after one in r²SCAN+rVV10, 2 runs (12 atoms): 103 to 135 s each on 8 vCPUs (AMD EPYC, Intel Xeon).", "a crystal's HSE06 single point in VASP, after one in r²SCAN+rVV10 (12 atoms): 998 s on 16 vCPUs (AMD EPYC).", "a crystal's single points in VASP, in r²SCAN+rVV10, r²SCAN, PBEsol and the LDA, with Bader's charges by critic2 (12 atoms): 176 s on 16 vCPUs (AMD EPYC).", "a crystal's HSE06 single point in VASP, after one in r²SCAN+rVV10 (12 atoms): 583 s on 32 vCPUs (AMD EPYC).", "a molecule's r²SCAN+rVV10 relaxation in VASP, and its single points in the other functionals, 2 runs (3 to 4 atoms): 344 to 457 s each on 16 vCPUs (AMD EPYC, Intel Xeon)."]}